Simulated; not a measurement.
{"formula": "SrVO2(SeO3)F", "space_group": "Pbca", "property": "point defect", "of": {"defect": "O on F's site"}, "method": {"name": "r²SCAN supercell at one k-point, searched from several starting structures in PBEsol, corrected for its size, and set against HSE06's band edges", "program": "VASP 6.6.1, with our DFT code for the band edges and the permittivity, and pydefect 0.10.1 for the correction"}, "notes": ["Charges from +1 to −1 were calculated, in a supercell of 144 atoms whose images lie 12.7 Å apart. There, at one mean-value k-point, away from Γ, VASP relaxed eleven defect structures with PBEsol, and then, with r²SCAN, the best at each charge that the defect held. A relaxation stops, often at its first step in the second functional, once it is predicted to gain under 4 meV more in the first or 8 meV in the second, and that gain is counted. One that runs out of steps may have up to 50 meV left. The size correction (after Kumagai and Oba) uses a static permittivity of 7.0 to 12.9 by axis.", "Only the nearest neighbours are listed, so longer bonds may be left out. In such a compound of V, HSE06's gap may be too wide as well as too narrow, and the levels' depths err with it. The edges' error also passes into the formation energies of charged states, and of those with a shallow or localised carrier.", "The remaining notes are on the crystal's structure and ground state.", "In our tests on thirteen oxides of pentavalent V, the gap in r²SCAN was from 13% narrower than the measured one to 30% wider, and more often wider."], "structure": {"cell": {"a": 8.033, "b": 12.888, "c": 9.806}, "sites": [["Sr", "8c", 0.136, 0.1792, 0.2341], ["V", "8c", 0.0862, 0.5962, 0.9511], ["Se", "8c", 0.1707, 0.5915, 0.5542], ["O", "8c", 0.0484, 0.0158, 0.373], ["O", "8c", 0.1284, 0.6122, 0.391], ["O", "8c", 0.1363, 0.1545, 0.5692], ["O", "8c", 0.1859, 0.6684, 0.8428], ["O", "8c", 0.2288, 0.0387, 0.0575], ["F", "8c", 0.0982, 0.7011, 0.1061]], "relaxed_in": "r²SCAN", "starting_structure": "a measured one from the Crystallography Open Database"}, "values": {"host_band_gap_eV": 4.49, "stable_charges": [1, -1], "transition_levels": [{"charges": "+1/-1", "above_valence_band_eV": 1.9, "below_conduction_band_eV": 2.58}], "formation_energy_with_fermi_level_at_valence_band_top_eV": {"+1": -0.44, "-1": 3.37}, "formation_energy_with_fermi_level_in_mid_gap_eV": 1.13, "growth_for_these_energies": {"favours_the_defect": "most", "chemical_potentials_from_elements_at_0_K_eV": {"O": -1.1, "F": -3.05}, "in_equilibrium_with": ["O₂ gas at 1000 K and 1 bar", "solid Sr₂V₂O₄(SeO₃)₃ from the Materials Project", "solid Sr₂V₂O₇ from the Materials Project"]}, "opposite_growth": {"chemical_potentials_from_elements_at_0_K_eV": {"O": -1.11, "F": -2.61}, "in_equilibrium_with": ["elemental Se", "solid SrF₂ from the Materials Project", "solid V₂O₃(SeO₃)₂ from the Materials Project", "solid V₂O₅ from our own calculations"], "adds_to_formation_energy_eV": 0.45}}, "ground_state": {"method": "r²SCAN", "program": "our DFT code", "energy_above_hull_meV_per_atom": 0, "magnetic_order": "none"}, "notes_on_the_results": {"notes": ["Aligned by the mean electrostatic potential, HSE06's valence-band top lies 0.66 eV below r²SCAN's, and its conduction-band bottom 0.56 eV above r²SCAN's, whose gap is 3.27 eV with the supercell's settings. Unless it is said below, a deep level stays put while those edges move, so its depth changes by that edge's shift.", "The level (+1/−1) takes more than one electron at once (negative U), and there the charge 0 lies 0.15 eV higher with its hole self-trapped (and its self-interaction taken out).", "At a charge of −1, it has 1 Se at 1.80 Å, 1 V at 2.09 Å and 2 Sr at 2.59 to 2.66 Å, where F had 1 V at 2.04 Å and 2 Sr at 2.46 to 2.49 Å, and lies 0.3 Å off the site, and one Se atom has moved 0.7 Å towards the defect's site. At a charge of +1, it has 1 Se at 1.62 Å, where F had 1 V at 2.04 Å and 2 Sr at 2.46 to 2.49 Å (of which 2 Sr are now 2.74 to 3.55 Å away and 1 V is now 3.63 Å away), and lies 1.8 Å off the site.", "The following capture's numbers are only for information, and aren't settled, since one of its two states is never stable. At a charge of 0 the defect can capture an electron from the conduction-band bottom, which frees 2.73 eV. The atoms then move, by 3.4 amu^½ Å in mass-weighted distance, and give 1.18 eV to phonons, so the emission peaks at 1.56 eV. Of that relaxation, 0.32 eV is the correction for the cell's size, mostly for the ions' polarisation beyond it. The motion and its forces are only those within the cell. By the forces that set off that motion, the phonons' mean energy is 63 meV, and so the Huang–Rhys factor is 19. That makes the band 0.64 eV wide at half its height in the cold, and 0.70 eV at 300 K. The two states' parabolas cross 0.51 eV up, which is the classical barrier to capture without light. Any error in HSE06's gap passes into these energies. This capture is at the level (0/−1), 1.75 eV above the valence-band top and 2.73 eV below the conduction-band bottom. That isn't among the levels above, since the state at a charge of 0 misses being stable by 0.15 eV where it comes nearest. In that state the hole traps itself. 64% of its orbital is on one O, with 24% on another O nearby. The first O's 2 bonds to V, of 1.73 to 2.15 Å, lengthen by between 0.09 and 0.16 Å, and its bond to Sr, of 2.53 Å, lengthens by 0.12 Å.", "With the Fermi level at the valence-band top, the formation energy is 1.61 eV at a charge of 0. By these runs that charge is never stable.", "F₂ and O₂ are taken as no richer than at 1000 K and 1 bar, and all else is at 0 K. With the Fermi level less than 0.44 eV above the valence-band top, or less than 1.12 eV below the conduction-band bottom, its energy is below zero, so it would form until it had pushed the Fermi level back."], "on_the_method": {"known_error": "This sort of defect wasn't checked systematically, but donors' levels deeper than 0.1 eV were 0.4 eV from measured ones on average, and anion vacancies' 0.6 eV; formation energies were 0.5 eV off for Schottky and Frenkel pairs, nearly all in halides, and a like calculation of neutral oxygen vacancies was 0.8 eV off."}}, "run_times": {"this_property": ["Our DFT code, r²SCAN single point (72 atoms, 12 k-points): 19 s on 16 vCPUs (AMD EPYC).", "Our DFT code, HSE06 single point with band energies (72 atoms, 4 k-points, bands at 1 k-point): 4.0 min on 32 vCPUs (AMD EPYC).", "Our DFT code, r²SCAN single point with band energies (72 atoms, 24 k-points, bands at 4 k-points): 27 s on 16 vCPUs (AMD EPYC).", "Our DFT code, r²SCAN DFPT Γ-point phonons, permittivity and Born charges with their ground state (72 atoms, 12 k-points, further k-points of its own for the field's response): 7.2 min on 16 vCPUs (AMD EPYC).", "pydefect, finite-size charge corrections, 19 runs: 2 to 5 s each on 4 vCPUs, summing to 51 s.", "Its runs, timed or not, include those on the perfect crystal, and any on an element, but not those behind its hull of competing phases."]}}